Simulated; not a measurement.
{"formula": "ReOs3", "space_group": "P6_3/mmc", "property": "Mössbauer parameters", "of": {"nucleus": "189Os"}, "method": {"name": "r²SCAN", "program": "dft", "known_error": "These runs use's own PAW data, which differ from the ground state's."}, "notes": ["The parameters are for atoms at rest. Velocities are for the γ ray of 36.2 keV. The coupling is eQVzz, for the ground level's tabulated quadrupole moment Q of +860 mb (Stone, IAEA, INDC(NDS)-0833, 2021).", "The isomer shift is against a source of ¹⁸⁹Ir, from the density at the nucleus by a straight line that is fitted to the measured shifts of 5 sites. So few sites, none of them in an alloy, make the known error itself unsure, and three of them are complex ions, which we calculated in salts of our own choice. We haven't compared this nucleus's calculated couplings with measured ones.", "Spin–orbit coupling is left out, which can move the gradients at and beside Re and Os. In our tests it moved some heavy elements' by next to nothing, and Bi's in Bi₂Se₃ by over half."], "structure": {"cell": {"a": 5.493, "c": 4.333}, "sites": [["Re", "2c", "1/3", "2/3", 0.25], ["Os", "6h", 0.8327, 0.6654, 0.25]], "relaxed_in": "r²SCAN", "starting_structure": "a calculated one from the Materials Project"}, "values": {"sites": {"Os": {"isomer_shift_mm_per_s": -0.7, "quadrupole_coupling_mm_per_s": -5.96, "Vzz_1e21_V_per_m2": -8.36, "asymmetry": 0.35, "Vzz_axis": "along c"}}}, "ground_state": {"method": "r²SCAN", "program": "dft", "energy_above_hull_meV_per_atom": 0, "magnetic_order": "none"}, "notes_on_the_results": {"notes": ["By Löwdin's projections in the DFT code, Os's d orbitals hold 6.90 electrons, and dxy + dx²−y² − (dxz + dyz)/2 − dz² is +0.02, with z along the axis of Vzz. These counts move charge from anions to cations, so they compare only between sites with like neighbours, and to about 0.03 electron. A positive imbalance makes Vzz more positive, but uneven p orbitals, which aren't counted, often outweigh it."]}, "run_times": {"this_property": ["r²SCAN single point with electric field gradients (8 atoms, 4,275 k-points): 99 s on 4 vCPUs (Intel Xeon).", "r²SCAN single point with electric field gradients on a coarser k-mesh as a check (8 atoms, 2,160 k-points): 30 s on 4 vCPUs (Intel Xeon).", "r²SCAN single point (8 atoms, 972 k-points): 21 s on 4 vCPUs (Intel Xeon).", "Together these used 10 vCPU-minutes."]}}